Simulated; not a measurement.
{"formula": "Ta2NbSb", "space_group": "P4_2/mmc", "property": "electric field gradients and quadrupole couplings", "method": {"name": "r²SCAN", "program": "dft", "known_error": "In our tests on 74 crystals, 83 quadrupole couplings of various elements lay typically 10% from the measured ones, and within 25% four times in five, though small ones can be far off."}, "notes": ["The gradients are for atoms at rest. Vzz is the tensor's principal value of largest size. A coupling is the size of eQVzz/h, for the isotope's tabulated quadrupole moment Q (Stone, IAEA, INDC(NDS)-0833, 2021).", "Spin–orbit coupling is left out, which can move the gradients at and beside Ta and Sb. In our tests it moved some heavy elements' by next to nothing, and Bi's in Bi₂Se₃ by over half."], "caution": "Some of these results are doubtful; see the notes after them.", "values": {"sites": {"Ta": {"Vzz_1e21_V_per_m2": -8.79, "asymmetry": 0.17, "isotope": "181Ta", "quadrupole_coupling_size_MHz": 674, "highest_NQR_line_MHz": 144}, "Nb": {"Vzz_1e21_V_per_m2": 0.5, "asymmetry": 0.0, "isotope": "93Nb", "quadrupole_coupling_size_MHz": 3.84, "highest_NQR_line_MHz": 0.64}, "Sb": {"Vzz_1e21_V_per_m2": 1.69, "asymmetry": 0.59, "Vzz_axis": "at right angles to c", "isotope": "121Sb", "quadrupole_coupling_size_MHz": 22.2, "highest_NQR_line_MHz": 6.29}}}, "structure": {"cell": {"a": 5.283, "c": 5.253}, "sites": [["Ta", "4j", 0.2493, 0, 0], ["Nb", "2f", 0.5, 0.5, 0.25], ["Sb", "2c", 0, 0.5, 0]], "relaxed_in": "r²SCAN", "starting_structure": "a calculated one from the Open Quantum Materials Database"}, "ground_state": {"method": "r²SCAN", "program": "dft", "energy_above_hull_meV_per_atom": 1, "magnetic_order": "none"}, "notes_on_the_results": {"notes": ["By Löwdin's projections, Sb's p orbital along the axis of Vzz holds 1.16 electrons, and the two across it 1.17 each on average. These counts move charge from anions to cations, so they compare only between sites with like neighbours, and to about 0.03 electron. In our tests an imbalance of under 0.2 electron followed the gradient poorly.", "At Ta and Nb, a coarser mesh of k-points may change the gradient by up to a quarter, or by 0.04 × 10²¹ V/m² where it is small."]}, "run_times": {"this_property": ["r²SCAN single point with electric field gradients (8 atoms, 2,662 k-points): 13 s on 16 vCPUs (AMD EPYC).", "r²SCAN single point with electric field gradients (8 atoms, 1,296 k-points): 21 s on 4 vCPUs (AMD EPYC).", "r²SCAN single point (8 atoms, 588 k-points): 19 s on 4 vCPUs (AMD EPYC).", "Together these used 6.1 vCPU-minutes."]}}